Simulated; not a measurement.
{"formula": "MnF5", "space_group": "P2_1", "property": "band gap and magnetic moments under pressure", "method": {"name": "r²SCAN+U+rVV10 (U = 1.7 eV on Mn), from cells of slightly less and more volume with the shape and atoms relaxed, at 0 K", "program": "dft", "known_error": "In our tests of r²SCAN on nine mostly stiff crystals without moments, the gap's dE/d ln V was on average 1.0 eV from the measured one and its dE/dP 7 meV per GPa, though a soft crystal's error per GPa can be many times that, and those tests say nothing of a magnet's slopes."}, "notes": ["Its molecules, chains or layers are only weakly bound to one another, so the modulus, and any slope per GPa, is rough.", "The remaining notes are on the crystal's structure and ground state.", "In our tests on five chlorides and bromides, the gap in r²SCAN with a U was up to 1.5 eV too narrow. We have tested no fluoride, whose gap may be several eV too narrow.", "r²SCAN+U+rVV10 can choose the wrong magnetic order, or give one to a crystal that really has none."], "caution": "The crystal's structure or ground state is in some doubt; see the notes after the results.", "values": {"gap_slope_with_pressure_meV_per_GPa": -102, "gap_slope_with_log_volume_eV": 1.53, "least_direct_gap_slope_with_log_volume_eV": 1.53, "log_moment_slope_with_log_volume": -0.29, "hydrostatic_bulk_modulus_GPa": 15.0}, "structure": {"cell": {"a": 5.141, "b": 8.569, "c": 6.695, "beta": 95.6}, "sites": [["Mn", "2a", 0.1606, 0, 0.0555], ["Mn", "2a", 0.2911, 0.4076, 0.5866], ["F", "2a", 0.1512, 0.136, 0.2424], ["F", "2a", 0.1972, 0.8299, 0.9259], ["F", "2a", 0.0488, 0.5876, 0.1197], ["F", "2a", 0.1304, 0.4017, 0.8381], ["F", "2a", -0.011, 0.42, 0.4569], ["F", "2a", 0.43, 0.084, 0.9693], ["F", "2a", 0.377, 0.8863, 0.2601], ["F", "2a", 0.5586, 0.9089, 0.6278], ["F", "2a", 0.2839, 0.2092, 0.615], ["F", "2a", 0.3244, 0.6029, 0.6373]], "relaxed_in": "r²SCAN+U+rVV10 (U = 1.7 eV on Mn)", "starting_structure": "a guess, made by putting other elements into another crystal's structure, and relaxing or resizing it with learned potentials"}, "ground_state": {"method": "r²SCAN+U+rVV10", "program": "dft", "energy_above_hull_meV_per_atom": 62, "band_gap_eV": 0.46, "magnetic_order": "ferromagnetic"}, "notes_on_the_results": {"notes": ["With 2% less and more volume (steps of 0.02 in ln V), and the shape and atoms relaxed, in the same magnetic order, the pressure changes by +0.33 and −0.27 GPa, which is a bulk modulus of 15.0 GPa. Each 1% of volume changes a by 0.24%, b by 0.49% and c by 0.26%, and the angles too.", "The r²SCAN+U+rVV10 gap changes by −32 meV when squeezed and by +29 meV when stretched, so dE/d ln V is 1.53 eV and dE/dP is −101.9 meV per GPa.", "The gap stays direct, so the least direct gap has nearly the same slope.", "The integral of the spin density's size, which is 0.46 μB per atom, changes by +0.60% when squeezed and by −0.56% when stretched, so d ln m/d ln V is −0.29. The net moment doesn't change.", "The remaining notes are on the crystal's structure and ground state.", "The crystal's relaxation moved far from the starting structure."]}, "run_times": {"this_property": ["r²SCAN+U+rVV10 relaxation in a fixed cell, 7 runs (24 atoms, 144 k-points, spin-polarised): from 58 s (1 step) to 2.9 min (6 steps) on 16 vCPUs (AMD EPYC), summing to 14 min.", "r²SCAN+U+rVV10 single point with band energies, 3 runs (24 atoms, 144 k-points, bands at 57 k-points, spin-polarised): 60 to 67 s each on 16 vCPUs (AMD EPYC), summing to 3.1 min.", "Together these used 4.6 vCPU-hours."]}}